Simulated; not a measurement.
{"formula": "RbMnZrF7", "space_group": "Cmcm", "property": "Bader charges", "method": {"name": "r²SCAN+U (U = 1.7 eV on Mn), with Bader's analysis of the density", "program": "our DFT code", "known_error": "In our tests on over 100 crystals, our DFT code's and VASP's mean charges of an element differed by 0.01 e in the median, and by about 0.3 e at most, in perchlorates, where our DFT code's match a calculation with all the electrons."}, "notes": ["A Bader charge is not an oxidation state: in a salt it's usually smaller, and in an alloy it also counts how the atoms share the space.", "Our own script averages the atoms' charges, and gives any maximum of the density on a bond between two like atoms of a non-metal or metalloid to those atoms.", "The remaining notes are on the crystal's structure and ground state.", "A measured crystal that otherwise matches it is reported with a distortion to a lower symmetry, which the calculated one lacks.", "In our tests on five chlorides and bromides, the gap in r²SCAN with a U was up to 1.5 eV too narrow. We have tested no fluoride, whose gap may be several eV too narrow.", "r²SCAN+U can choose the wrong magnetic order, or give one to a crystal that really has none."], "caution": "The crystal's structure or ground state is in some doubt; see the notes after the results.", "structure": {"cell": {"a": 6.669, "b": 10.957, "c": 8.31}, "sites": [["Rb", "4a", 0, 0, 0], ["Mn", "4c", 0, 0.3083, 0.25], ["Zr", "4c", 0, 0.6917, 0.25], ["F", "4c", 0, 0.505, 0.25], ["F", "8f", 0, 0.2983, 0.5061], ["F", "8g", 0.1829, 0.8487, 0.25], ["F", "8g", 0.1984, 0.1419, 0.25]], "relaxed_in": "r²SCAN+U (U = 1.7 eV on Mn)", "starting_structure": "a measured one from the Crystallography Open Database"}, "values": {"mean_charges_e": {"Rb": 0.93, "Mn": 1.69, "Zr": 2.88, "F": -0.79}, "mean_basin_volumes_Å3": {"Rb": 25.8, "Mn": 9.7, "Zr": 9.5, "F": 15.0}}, "ground_state": {"method": "r²SCAN+U", "program": "our DFT code", "energy_above_hull_meV_per_atom": 0, "magnetic_order": "antiferromagnetic", "kind_of_order_is_decided_in_this_method": false}, "notes_on_the_results": {"notes": ["The remaining notes are on the crystal's structure and ground state.", "The crystal's relaxation began in space group P2_1/m with 20 atoms in the primitive cell, and ended within 0.03 Å of the higher symmetry of space group Cmcm.", "The magnetic order is undecided, since the lowest states are too close to rank with confidence.", "The gap depends on the order: in r²SCAN+U and on the same k-points, another state, with a net moment of 5.0 μB per formula unit, has a gap that is 0.28 eV narrower."]}, "run_times": {"this_property": ["Our DFT code, r²SCAN+U single point with Bader charges (40 atoms, 72 k-points, spin-polarised): 86 s on 16 vCPUs (AMD EPYC)."]}}